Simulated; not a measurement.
{"formula": "Rb2K2IrO4", "space_group": "C2/m", "property": "relaxed structure and formation energy", "method": {"name": "r²SCAN", "program": "dft", "known_error": "On oxides and halides in our tests, it missed measured formation enthalpies by 0.07 eV per atom and volumes by 1% on average. Its competing phases and elements may have used any of our builds. Put on one zero, their energies agreed within 0.13 meV per atom in nine of ten, but about one magnetic run in fifty ended in another state."}, "notes": ["A learned potential took the relaxation's first steps, and DFT finished it. No distortion of lower symmetry was looked for, except any that an order of spins or orbitals brings, so the crystal may be unstable against one.", "The values with spin–orbit coupling rest on a further run, with no atom moved and the spins started along c. All the others leave it out.", "The hull is built from a list of measured and predicted phases of these elements, in the same method. Most of those were relaxed by a learned potential and then loosely by DFT, which in a few left the potential's cell as it was.", "In our tests the cohesive energies of 22 transition metals missed by 0.4 eV per atom on average, and a compound carries its elements' errors in proportion.", "The formation energy is relative to bcc Rb, bcc K, fcc Ir and O₂ molecules.", "Its gap is called direct or indirect in the zone of the magnetic cell, which is twice as large as the crystal's primitive cell and folds its bands.", "The magnetic orders were compared without spin–orbit coupling, which is strong on Ir, and can change which is lowest.", "r²SCAN can choose the wrong magnetic order, or give one to a crystal that really has none."], "caution": "Some of these results are doubtful; see the notes after them.", "values": {"formation_energy_eV_per_atom": -1.364, "energy_above_hull_meV_per_atom": 7, "cohesive_energy_eV_per_atom": 3.77, "band_gap_eV": 1.02, "gap_is_direct": false, "least_direct_gap_eV": 1.09, "density_g_per_cm3": 4.59, "volume_Å3_per_atom": 20.3, "magnetic_order": "antiferromagnetic", "kind_of_order_is_decided_in_this_method": true, "net_moment_μB_per_formula_unit": 0.0, "formation_energy_with_spin_orbit_eV_per_atom": -1.367, "band_gap_with_spin_orbit_eV": 0.94, "dimensions_of_bonding": 3, "is_polar": false, "nearest_neighbours_Å": {"Ir–O": 1.92, "K–O": 2.75, "Rb–O": 2.77}, "neighbours": {"Rb": "6 O (2 at 2.77, 2 at 2.82 and 2 at 3.60 Å), 1 Rb at 3.40 Å, 1 K at 3.45 Å and 1 Ir at 3.52 Å", "K": "6 O (2 at 2.75, 2 at 2.78 and 2 at 2.95 Å)", "Ir": "4 O at 1.92 Å [IrO₄ square]", "O": "1 Ir at 1.92 Å, 3 K (1 at 2.75, 1 at 2.78 and 1 at 2.95 Å) and 3 Rb (1 at 2.77, 1 at 2.82 and 1 at 3.60 Å)"}, "shortest_distances_of_other_pairs_Å": {"K–K": 3.11, "K–Ir": 3.32}, "lowest_mixture_of_other_formulas": [{"formula": "K4IrO4", "space_group": "C2/m", "share_of_atoms": 0.5, "formation_energy_eV_per_atom": -1.395, "structure_is_from": "the Materials Project"}, {"formula": "Rb4IrO4", "space_group": "C2/m", "share_of_atoms": 0.5, "formation_energy_eV_per_atom": -1.343, "structure_is_by_analogy": true}], "energy_above_that_mixture_meV_per_atom": 5}, "structure": {"cell": {"a": 9.17, "b": 6.386, "c": 6.433, "beta": 104.08}, "sites": [["Rb", "4i", 0.1908, 0, 0.5871], ["K", "4i", 0.3736, 0, 0.1233], ["Ir", "2a", 0, 0, 0], ["O", "8j", 0.103, 0.2116, 0.1914]], "relaxed_in": "r²SCAN", "before_relaxation": {"source": "a calculated one from the Open Quantum Materials Database", "space_group": "C2/m", "cell": {"a": 9.127, "b": 6.367, "c": 6.242, "beta": 103.77}, "sites": [["Rb", "4i", 0.1885, 0, 0.5934], ["K", "4i", 0.3779, 0, 0.1414], ["Ir", "2a", 0, 0, 0], ["O", "8j", 0.1058, 0.2146, 0.1954]]}}, "notes_on_the_results": {"notes": ["The crystal lies 7 meV per atom above another structure of this formula, one from OQMD in space group C2/m too but with its atoms arranged differently. That structure has a formation energy of −1.370 eV per atom and 19.9 Å³ per atom, and is listed with 9 atoms in its primitive cell. On its own mesh of k-points, that structure's gap is 0.9 eV in r²SCAN (a full calculation may find another magnetic order, and a gap that differs by about 1 eV).", "Without a U, the gap in r²SCAN of a compound with moments on an open d shell can be several times too narrow."]}, "run_times": {"relaxation_and_ground_state": ["The learned potential PET-MAD, first guess at the structure, which DFT may not use (9 atoms): 7 s on 4 vCPUs (AMD EPYC).", "r²SCAN single point, 6 runs (9 atoms): from 8 s (48 k-points, spin-polarised) to 25 s (135 k-points, spin-polarised, light settings) on 4 vCPUs (Intel Xeon), summing to 85 s.", "r²SCAN single point, 9 runs (spin-polarised): from 8 s to 28 s (both of those: 18 atoms, 72 k-points, light settings) on 16 vCPUs (Intel Xeon), summing to 2.3 min.", "r²SCAN relaxation (9 atoms, 135 k-points, spin-polarised, 6 steps): 20 s on 16 vCPUs (Intel Xeon).", "r²SCAN single point with band energies, 3 runs (18 atoms, spin-polarised): from 17 s (18 k-points, bands at 9 k-points) to 94 s (120 k-points, bands at 30 k-points) on 16 vCPUs (Intel Xeon), summing to 2.6 min.", "r²SCAN+SOC single point with band energies (18 atoms, 18 k-points, bands at 9 k-points): 28 s on 16 vCPUs (Intel Xeon).", "Together these used 98 vCPU-minutes."]}}